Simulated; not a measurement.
{"formula": "Bi2TeSe2", "space_group": "R3m", "property": "Raman spectrum", "method": {"name": "harmonic modes at Γ, from force constants by displacements in r²SCAN+rVV10, and Born charges and Raman tensors by perturbation theory in r²SCAN, with Placzek's formula for a powder's areas at 532 nm and 300 K, off resonance", "program": "The DFT code, with our own scripts for the modes, their symmetries and their areas", "known_error": "In our tests on 40 insulators, half of 110 measured Raman lines were met within 1.4%, and nine in ten within 7%."}, "notes": ["Strongest means of largest area. Widths aren't calculated, and a narrow line may stand taller.", "Only a few kinds of bond are examined in naming a mode's motion, so it may also stretch others.", "Polar modes are given at their transverse frequencies, with only the Raman area that is scattered within about 15 cm⁻¹ of those. Their longitudinal and oblique waves scatter at other frequencies, and are left out of the lines, the total and the shares.", "The vibrations are calculated without spin–orbit coupling, which can shift them with such heavy atoms.", "The remaining notes are on the crystal's structure and ground state.", "The ground state's two gaps alone don't show whether spin–orbit coupling has inverted the bands.", "Without spin–orbit coupling, the gap in r²SCAN+rVV10 of a compound of Pb, Bi or Po can be far wider than the real one, as it is in PbTe and Bi₂Te₃.", "With spin–orbit coupling a gap in r²SCAN+rVV10 is usually too narrow, unless the bands are inverted, so it needn't be nearer the real one than the gap without."], "caution": "Some of these results are doubtful; see the notes after them.", "values": {"lines_allowed_by_symmetry": 8, "strongest_line_cm-1": null, "strongest_line_percent_of_area": null, "strongest_line_efficiency_1e-9_per_cm_per_sr": null, "total_efficiency_1e-9_per_cm_per_sr": null, "lines": [{"frequency_cm-1": 38, "symmetry": "E", "area_percent_of_strongest": null, "kinetic_energy_and_motion": "Bi 79%"}, {"frequency_cm-1": 67, "symmetry": "A1", "area_percent_of_strongest": null, "kinetic_energy_and_motion": "Bi 61%, Te 22%, Se 17%"}, {"frequency_cm-1": 75, "symmetry": "E", "area_percent_of_strongest": null, "kinetic_energy_and_motion": "Se 56%, Bi 36%; stretches Bi–Se"}, {"frequency_cm-1": 117, "symmetry": "E", "area_percent_of_strongest": null, "kinetic_energy_and_motion": "Te 60%, Bi 20%, Se 20%; stretches Bi–Te"}, {"frequency_cm-1": 134, "symmetry": "E", "area_percent_of_strongest": null, "kinetic_energy_and_motion": "Se 94%; stretches Bi–Se"}, {"frequency_cm-1": 142, "symmetry": "A1", "area_percent_of_strongest": null, "kinetic_energy_and_motion": "Se 87%; stretches Bi–Se"}, {"frequency_cm-1": 155, "symmetry": "A1", "area_percent_of_strongest": null, "kinetic_energy_and_motion": "Te 42%, Bi 39%, Se 20%; stretches Bi–Te and Bi–Se"}, {"frequency_cm-1": 169, "symmetry": "A1", "area_percent_of_strongest": null, "kinetic_energy_and_motion": "Se 54%, Bi 33%"}], "optical_modes_by_where_symmetry_allows_them": {"Raman and infrared": "4A1 + 4E"}, "mean_electronic_permittivity": 18.01}, "structure": {"cell": {"a": 4.223, "c": 30.063}, "sites": [["Bi", "3a", 0, 0, 0], ["Bi", "3a", 0, 0, 0.2074], ["Te", "3a", 0, 0, 0.3927], ["Se", "3a", 0, 0, 0.6028], ["Se", "3a", 0, 0, 0.8235]], "relaxed_in": "r²SCAN+rVV10", "starting_structure": "a calculated one from the Materials Project"}, "ground_state": {"method": "r²SCAN+rVV10", "program": "dft", "energy_above_hull_meV_per_atom": 1, "magnetic_order": "none"}, "notes_on_the_results": {"notes": ["In r²SCAN+rVV10 the least direct gap is only 0.63 eV, under our limit of 0.7 eV, below which a response of third order depends strongly on the gap, and may not be converged. So the lines' areas are unsettled, and nothing that rests on them counts as a value.", "Its lines under 50 cm⁻¹ aren't counted among the strongest, in the shares or in the efficiencies. They lie close to the laser's own line, and their areas go nearly as the inverse square of an unsure frequency. As calculated, and in percent of the strongest line above 50 cm⁻¹, the area is 27 at 38 cm⁻¹.", "By the unsettled areas, the line of largest area above 50 cm⁻¹, at 117 cm⁻¹ and of symmetry E, has an efficiency of 86659 × 10⁻⁹ per cm and steradian, and 30% of the area of all the transverse lines above 50 cm⁻¹. Together, they have 288160 × 10⁻⁹ per cm and steradian.", "The line at 169 cm⁻¹ is 76% as strong as the strongest, so the calculation's error could make them change places.", "For the three strongest lines above 50 cm⁻¹ by the unsettled areas, the sites with at least 15% of the kinetic energy are: Te (60%), Bi1 (17%) and Se1 (16%) in the E line at 117 cm⁻¹; Se2 (53%) and Bi2 (20%) in the A1 line at 169 cm⁻¹; Bi2 (33%), Bi1 (27%), Te (22%) and Se2 (16%) in the A1 line at 67 cm⁻¹. An element's sites are numbered in the structure's order.", "With a least direct gap of only 0.63 eV in r²SCAN+rVV10, the Raman strengths are rough, and in our test a gap of 1.2 eV gave ZnO the wrong strongest line. They grow fast as a gap narrows, so any error in the gap shows in them, and a laser of 2.33 eV that is near the real gap, or above it, gives other strengths, by resonance.", "A separate calculation of its harmonic spectrum, by frozen waves, found no imaginary mode at its own wavevectors.", "The remaining notes are on the crystal's structure and ground state.", "Learned potentials relaxed some other structures of this formula and put them higher, and DFT didn't calculate them, so one may still be lower."]}, "run_times": {"this_property": ["r²SCAN+rVV10 finite-difference Γ-point phonons with their ground state (5 atoms, 338 k-points): 52 s on 16 vCPUs (AMD EPYC).", "r²SCAN DFPT permittivity and Born charges with their ground state (5 atoms, 338 k-points, further k-points of its own for the field's response): 55 s on 16 vCPUs (AMD EPYC).", "r²SCAN DFPT Raman tensors and χ⁽²⁾ with their ground state (5 atoms, 6×6×6 k-mesh, 16×16×16 k-mesh for the density and further k-points of its own for the field's response): 4.9 min on 16 vCPUs (AMD EPYC).", "Together these used 1.8 vCPU-hours."]}}